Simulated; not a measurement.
{"formula": "CaAu4Zn6", "space_group": "P-6m2", "property": "plasma frequency and Fermi velocity", "method": {"name": "r²SCAN", "program": "The DFT code and BoltzTraP2 26.3.1", "known_error": "In our tests on 28 metals, its plasma frequencies missed the measured ones by 13% in the median and were mostly too high, most of all in the magnets Fe and FeSn, at 1.7 and 2.6 times the measured."}, "notes": ["BoltzTraP2 interpolated the bands from 592 irreducible k-points. The sums over the Fermi surface are at 300 K, without spin–orbit coupling. The plasma frequency is Drude's, unscreened. All electrons are taken to have one mean free path λ, which isn't calculated. Correlations that make electrons heavier are left out."], "structure": {"cell": {"a": 7.37, "c": 4.152}, "sites": [["Ca", "1a", 0, 0, 0], ["Au", "1c", "1/3", "2/3", 0], ["Au", "3k", 0.803, 0.197, 0.5], ["Zn", "3j", 0.5381, 0.4619, 0], ["Zn", "3k", 0.2044, 0.7956, 0.5]], "relaxed_in": "r²SCAN", "starting_structure": "a calculated one from the Alexandria database"}, "values": {"plasma_frequency_eV": 5.66, "rms_fermi_velocity_1e5_m_per_s": 7.86, "resistivity_times_mean_free_path_1e-16_ohm_m2": 13.1, "lowest_plasma_frequency_eV": 4.63, "highest_plasma_frequency_eV": 7.28, "resistivity_times_mean_free_path_along_best_axis_1e-16_ohm_m2": 8.89, "resistivity_times_mean_free_path_along_worst_axis_1e-16_ohm_m2": 17.3}, "ground_state": {"method": "r²SCAN", "program": "dft", "energy_above_hull_meV_per_atom": 4, "magnetic_order": "none"}, "notes_on_the_results": {"notes": ["The plasma frequency is 4.63 eV in the ab plane and 7.28 along c, with a root mean square of 5.66. On their own k-mesh, these sums have 0.35 states per eV and atom at the Fermi level.", "The resistivity times λ is 17.3 × 10⁻¹⁶ Ω m² in the ab plane and 8.89 along c, with a harmonic mean of 13.1."]}, "run_times": {"this_property": ["r²SCAN single point with band energies (11 atoms, 270 k-points, bands at 48 k-points): 35 s on 4 vCPUs (AMD EPYC).", "r²SCAN single point with band energies, 6 runs (11 atoms, 270 k-points): from 17 s (bands at 108 k-points) to 47 s (bands at 320 k-points) on 16 vCPUs (AMD EPYC), summing to 3.0 min.", "BoltzTraP2, band interpolation and Boltzmann transport, 4 runs (11 atoms, 7 bands): from 10 s (108 irreducible k-points) to 14 s (592 irreducible k-points) on 4 vCPUs (AMD EPYC), summing to 47 s.", "Together these used 54 vCPU-minutes."]}}